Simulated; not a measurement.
{"title": "First ligand exchange, on β-Si₃N₄(0001) with 6.0 NH₂ and 6.0 NH per nm²: Ta(OEt)₅ monomer binds at N–H and loses OEt as EtOH", "sort": "first ligand exchange", "process": "Steps of this sort occur in a precursor's half-cycle of atomic layer deposition. These molecules and this surface are one of many combinations that were calculated for comparison, and need not be a working process.", "equation": "N–H* + Ta(OEt)₅ → N–Ta(OEt)₄* + EtOH", "notation": "A star marks what is bound to the surface. OEt is ethoxo. Ta(OEt)₅ arrives as a monomer. Such compounds can form dimers or chains, and the energies leave out what it takes to part those.", "surface": "β-Si₃N₄(0001) with 6.0 NH₂ and 6.0 NH per nm²", "molecules": ["Ta(OEt)₅, pentaethoxotantalum", "EtOH, ethanol"], "series": [{"series": "on several surfaces: Ta(OEt)₅ monomer binds at X–H and loses OEt as EtOH", "what_changes": "the surface", "here": "β-Si₃N₄(0001) with 6.0 NH₂ and 6.0 NH per nm²"}, {"series": "on β-Si₃N₄(0001) with 6.0 NH₂ and 6.0 NH per nm²: M(OEt)₅ binds at N–H and loses OEt as EtOH", "what_changes": "the central atom M", "here": "Ta (monomer)"}, {"series": "on β-Si₃N₄(0001) with 6.0 NH₂ and 6.0 NH per nm²: TaL₅ binds at N–H and loses L as HL", "what_changes": "the ligand L", "here": "OEt (monomer)"}], "method": {"slab": "The slab was cut from the bulk crystal, with five atomic planes. Its lowest layers are held at the bulk's places, and their cut bonds are capped with H. Its top was annealed with the learned potential PET-MAD-S 1.6, and r²SCAN+rVV10 then chose among several forms. The cell has r²SCAN+rVV10's own lattice constants. The crystal's own narrow channels run straight through the slab, to its held back. For this record DFT relaxed all but the 60 held atoms of the slab's 159 (Si₄₅N₆₉H₄₅), in a periodic cell of 13.16 by 13.16 Å at 120° (1.50 nm²) that is 27.5 Å high. Any DFT that went into making the slab beforehand, as for its lattice constants, was done in our DFT code, another plane-wave PAW code.", "dft": "Plane-wave PAW DFT in VASP 6.6.1, with a cutoff of 500 eV, the Γ point alone, Gaussian smearing of 0.01 eV and a dipole correction. Each gas is one molecule in a box, at the same cutoff. The PAW datasets are VASP's C_GW_new, H_GW, N_GW_new, O_GW_new, Si and Ta_sv_GW, whose projectors are applied in real space on slabs. Structures were converged on r²SCAN+rVV10's own forces, to 0.03 eV/Å unless a doubt says otherwise, by our optimiser, in which a learned potential only chooses the next point. Each energy is then a single point from a fresh start, with its total moment held at a whole number. Where a closed shell on a slab had orbitals that polarise easily, or a narrow gap, a start with opposed moments was tried too, and a triplet if that won, if the gap was narrow or, in r²SCAN+rVV10, if one atom had filled and empty levels close together. A molecule with a small gap was tried at other total moments. Other methods began from r²SCAN+rVV10's moments, and on a slab kept an open shell's total. The lowest state is given, and that search can miss a lower one. The values in HSE06-D3(BJ), rev-vdW-DF2 and RPBE are such single points on r²SCAN+rVV10's structures, and not those methods' own minima or saddles. RPBE has no dispersion term, so can put a state that dispersion binds, as it does a large adsorbed molecule, far too high. Short launches in RPBE start each run, seed its spins, and print the charges of r²SCAN+rVV10's orbitals, which they then hold still. Their energies and forces, of which VASP can warn, aren't used.", "search": "Paths were searched with the potential PET-MAD (PET-MAD-S 1.6, learned from r²SCAN without spin), with D3(BJ) added. From 18 choices of reacting atoms it relaxed 271 poses with the bonds half made, tried to climb from 33 of them to saddles, and drove the bonds from 20 other starts, and found 43 paths, repeats included. The choices were of these sorts: at an NH₂ bonded to one Si, with that group's own hydrogen; at an NH bonded to two Si, with that group's own hydrogen; at an NH₂ bonded to one Si, with the proton of a neighbour, an NH bonded to two Si; at an NH bonded to two Si, with the proton of a neighbour, an NH₂ bonded to one Si; at an NH bonded to two Si, with that group's own hydrogen, from a start that also touches an NH₂ bonded to one Si; at an NH₂ bonded to one Si, with that group's own hydrogen, from a start that also touches an NH bonded to two Si; at an NH₂ bonded to one Si, with that group's own hydrogen, from a start that also touches an NH₂ bonded to one Si. A second learned potential made 192 further searches for saddles and relaxed 200 poses of the adsorbed gas. 9 of the lowest paths were then tried in DFT. The record gives one that runs downhill from the gas if there is one, and otherwise the lowest, preferring those without side reactions. Each saddle has a negative curvature in DFT, and was followed down on both sides. A lower path, or another reaction altogether, may exist. Any barrier between the gas and the path's start wasn't searched for in DFT.", "clusters": "A value “on a cluster” is the slab's in HSE06-D3(BJ), plus the named method's less HSE06-D3(BJ)'s on C10H30NO5SiTa, which is cut from each structure around the reacting atoms, with H on its 3 cut bonds. A gas is its own cluster. Those runs are PySCF's, all-electron and scalar-relativistic (X2C), with density fitting and no counterpoise correction. The functionals are in x2c-TZVPPall with added diffuse functions, and the VV10 and rVV10 terms are evaluated on densities that were converged without them. Whatever the cluster leaves out, such as most of a molecule's binding by dispersion, stays the hybrid's. As a test of the cut, the change from r²SCAN+rVV10 to HSE06-D3(BJ) in the barrier differs by 0.00 eV between cluster and slab, or 0% of that value. In six other cases, ωB97M-V's values on a cluster lay a mean 0.07 eV (6%) from its values on the whole slab in our DFT code, mostly binding more, and 0.19 eV (25%) for one adsorption.", "zero_point_terms": "They are harmonic, from the vibrations of 13 atoms at and around the reacting bonds, with all the others held. Each is for r²SCAN+rVV10's own states, and needn't suit a method whose value is between others. None is given for a value whose free molecule isn't wholly among those atoms. DFT's are from central differences of 0.03 Å, which soften the turning of an X–H, so that a free H₂'s or HF's reads up to about 200i cm⁻¹. "}, "known_errors": ["This sort of step missed our check against measurements. Against 4 measured apparent activation energies, of silanes with silica's OH and of water with Al–CH₃, with zero-point terms added, r²SCAN+rVV10 was off by 0.27 eV on average (31% of their mean size), and too low in 2. On the same structures the error was 0.26 eV (30%) in HSE06-D3(BJ), 0.28 eV (33%) in rev-vdW-DF2, 0.48 eV (56%) in RPBE. Of 5 differences over 0.3 eV between those cases, r²SCAN+rVV10 had the right sign in 3, and was off by 0.45 eV (55%) on average. One reference was measured in supercritical CO₂, and one is our slope through two measured rates. No barrier of a metal precursor, or on a nitride, was checked. As a rough test of energies, one molecule's ligand exchanges in r²SCAN+rVV10 released this share of a whole cycle's measured heat, which includes the film's condensation: 72% for Al₂O₃. These checks, and any counts of repeated searches, are from calculations in our DFT code, another code. On our DFT code's structures for 81 cases, VASP's barriers and energies differed from that code's by a mean 0.016 eV in r²SCAN+rVV10 (1.4% of their mean size), by 0.009 eV or less in HSE06-D3(BJ) and RPBE (under 1%), and by 0.031 eV in rev-vdW-DF2 (3%). In the 38 quickest of 64 cases that were repeated whole, r²SCAN+rVV10's values differed by a median 0.013 eV (1%). But three of those searches ended with another path or site, and had values up to fourfold, or 1.5 eV, apart.", "In 97 random steps of this kind, searched with one potential, a second search with twice the tries found a path more than 0.1 eV lower, or one with no barrier, in 16, where barriers averaged 0.9 eV. Three slower ones hadn't ended, and neither search can find a mechanism that wasn't among its routes.", "In our DFT code, a finer k-mesh moved barriers and reaction energies by under 0.01 eV on average (under 1%), and by 0.17 eV at most.", "Energies are electronic ones, extrapolated to no smearing, with no zero-point, thermal or entropy terms and no spin–orbit coupling. They hold for this slab and coverage, and the slab's size wasn't varied for this case."], "reacting_bonds": {"site_and_mechanism": "at an NH₂ bonded to one Si, with that group's own hydrogen", "bonds_to_form": ["H137–O171", "Ta160–N134"], "bonds_to_break": ["N134–H137"], "bonds_free_to_break_or_stay": ["Ta160–O171"]}, "outcome": "One saddle was found on the path. The path's largest rise is from the path's start to the products apart.", "values": [{"quantity": "barrier", "definition": "The energy of the saddle less that of the path's start.", "eV": {"r²SCAN+rVV10": 0.87, "HSE06-D3(BJ)": 0.84, "rev-vdW-DF2": 0.79, "RPBE": 0.71, "ωB97M-V on a cluster": 0.95}, "agreement": "The slab's 3 methods with dispersion span 0.08 eV, or 9% of r²SCAN+rVV10's value.", "zero_point_term_to_add_eV": {"r²SCAN+rVV10": -0.12}}, {"quantity": "saddle's energy from the gas", "definition": "The energy of the saddle less that of the reactants apart. It's negative where the saddle lies below the gas's level.", "eV": {"r²SCAN+rVV10": -0.6, "HSE06-D3(BJ)": -0.65, "rev-vdW-DF2": -0.42, "RPBE": 1.51, "ωB97M-V on a cluster": -0.59}, "agreement": "The slab's 3 methods with dispersion agree on the sign, and span 0.23 eV, or 38% of r²SCAN+rVV10's value. RPBE, without dispersion, has the opposite sign to r²SCAN+rVV10."}, {"quantity": "reverse barrier", "definition": "The energy of the saddle less that of the path's end.", "eV": {"r²SCAN+rVV10": 0.19, "HSE06-D3(BJ)": 0.2, "rev-vdW-DF2": 0.15, "RPBE": 0.21, "ωB97M-V on a cluster": 0.33}, "agreement": "The slab's 3 methods with dispersion span 0.05 eV, or 26% of r²SCAN+rVV10's value.", "zero_point_term_to_add_eV": {"r²SCAN+rVV10": -0.11}}, {"quantity": "largest rise", "definition": "Each method's own largest rise from one state to a later one, between the reactants and the products, among the states that it calculated. In r²SCAN+rVV10 it's from the path's start to the products apart.", "eV": {"r²SCAN+rVV10": 1.27, "HSE06-D3(BJ)": 1.05, "rev-vdW-DF2": 1.11, "RPBE": 1.51, "ωB97M-V on a cluster": 1.18}, "agreement": "The slab's 3 methods with dispersion span 0.22 eV, or 17% of r²SCAN+rVV10's value."}, {"quantity": "adsorption energy", "definition": "The energy of the path's start less that of the reactants apart. It's negative where the gas binds, before it reacts. Only places near the reacting sites were searched.", "eV": {"r²SCAN+rVV10": -1.46, "HSE06-D3(BJ)": -1.49, "rev-vdW-DF2": -1.21, "RPBE": 0.79, "ωB97M-V on a cluster": -1.54}, "agreement": "The slab's 3 methods with dispersion agree on the sign, and span 0.28 eV, or 19% of r²SCAN+rVV10's value. RPBE, without dispersion, has the opposite sign to r²SCAN+rVV10."}, {"quantity": "reaction energy", "definition": "The energy of the products apart less that of the reactants apart. It's negative where the step releases energy. The surface after was relaxed from this path's end, and may not be in its lowest form.", "eV": {"r²SCAN+rVV10": -0.19, "HSE06-D3(BJ)": -0.43, "rev-vdW-DF2": -0.1, "RPBE": 0.93, "ωB97M-V on a cluster": -0.36}, "agreement": "The slab's 3 methods with dispersion agree on the sign, and span 0.33 eV, or 174% of r²SCAN+rVV10's value. RPBE, without dispersion, has the opposite sign to r²SCAN+rVV10."}, {"quantity": "reaction energy before anything leaves", "definition": "The energy of the path's end less that of the reactants apart.", "eV": {"r²SCAN+rVV10": -0.78, "HSE06-D3(BJ)": -0.85, "rev-vdW-DF2": -0.57, "RPBE": 1.29, "ωB97M-V on a cluster": -0.92}, "agreement": "The slab's 3 methods with dispersion agree on the sign, and span 0.28 eV, or 36% of r²SCAN+rVV10's value. RPBE, without dispersion, has the opposite sign to r²SCAN+rVV10."}, {"quantity": "desorption energy of what leaves", "definition": "The energy of the products apart less that of the path's end. It includes the surface's relaxation afterwards, and no barrier to it was searched for.", "eV": {"r²SCAN+rVV10": 0.59, "HSE06-D3(BJ)": 0.41, "rev-vdW-DF2": 0.46, "RPBE": -0.37, "ωB97M-V on a cluster": 0.56}, "agreement": "The slab's 3 methods with dispersion agree on the sign, and span 0.18 eV, or 31% of r²SCAN+rVV10's value. RPBE, without dispersion, has the opposite sign to r²SCAN+rVV10."}], "rate_constants": {"about": "log₁₀ of rates in s⁻¹ over one saddle at one site, by harmonic transition-state theory. Each takes its method's energies, and r²SCAN+rVV10's quantum vibrations of the atoms that the zero-point terms cover, with those under 50 cm⁻¹ raised to that. The spread is that of the methods with dispersion. It isn't the whole error, since tunnelling, other paths, anharmonic motion and the other atoms' entropy are left out. None is given where a barrier is too low for the theory, or from a molecule that the method binds by under 3kT. They haven't been checked against measurements, and aren't rates of growth or etching.", "tables": [{"of": "From the path's start over the saddle. The molecule can desorb instead, so this doesn't rank gases by how readily they react. The products lie above this saddle, so the whole step can be far slower.", "rates": [{"celsius": 100, "log10_per_second": {"r²SCAN+rVV10": 2.5, "HSE06-D3(BJ)": 3.0, "rev-vdW-DF2": 3.6, "RPBE": null, "ωB97M-V on a cluster": 1.4}, "spread_in_decades": 2.2}, {"celsius": 200, "log10_per_second": {"r²SCAN+rVV10": 4.7, "HSE06-D3(BJ)": 5.1, "rev-vdW-DF2": 5.6, "RPBE": null, "ωB97M-V on a cluster": 3.8}, "spread_in_decades": 1.8}, {"celsius": 300, "log10_per_second": {"r²SCAN+rVV10": 6.1, "HSE06-D3(BJ)": 6.4, "rev-vdW-DF2": 6.8, "RPBE": null, "ωB97M-V on a cluster": 5.4}, "spread_in_decades": 1.4}, {"celsius": 400, "log10_per_second": {"r²SCAN+rVV10": 7.1, "HSE06-D3(BJ)": 7.4, "rev-vdW-DF2": 7.7, "RPBE": null, "ωB97M-V on a cluster": 6.5}, "spread_in_decades": 1.2}]}, {"of": "Backwards from the path's end over the saddle. The molecule can desorb instead, so this doesn't rank gases by how readily they react.", "rates": [{"celsius": 100, "log10_per_second": {"r²SCAN+rVV10": 11.6, "HSE06-D3(BJ)": 11.5, "rev-vdW-DF2": null, "RPBE": null, "ωB97M-V on a cluster": 9.7}}, {"celsius": 200, "log10_per_second": {"r²SCAN+rVV10": 11.9, "HSE06-D3(BJ)": 11.8, "rev-vdW-DF2": null, "RPBE": null, "ωB97M-V on a cluster": 10.3}}, {"celsius": 300, "log10_per_second": {"r²SCAN+rVV10": 12.0, "HSE06-D3(BJ)": 11.9, "rev-vdW-DF2": null, "RPBE": null, "ωB97M-V on a cluster": 10.8}}, {"celsius": 400, "log10_per_second": {"r²SCAN+rVV10": 12.1, "HSE06-D3(BJ)": 12.1, "rev-vdW-DF2": null, "RPBE": null, "ωB97M-V on a cluster": 11.1}}]}]}, "notes": ["A separate search over sites and conformers found no product of this equation alone that lies more than 0.05 eV below this path's.", "HSE06-D3(BJ)'s exact exchange is on VASP's coarser grid (PRECFOCK = Fast). "], "states": {"about": "All of these are r²SCAN+rVV10's, unless a key names another method. An atom's number is its place in the cell, and a bonded neighbour is any atom within about 1.3 times the sum of the covalent radii, which at a saddle can be a mere contact. Energies count from the surface before the step, with any arriving gas far away. An imaginary wavenumber is from DFT's curvature along a direction that the optimiser's model gave, so its size is roughly a lower limit. Stiff vibrations are the harmonic ones above 1300 cm⁻¹, of the atoms around the reacting bonds alone. A slab's gap and edges are those of the whole thin slab at its k-points, surface states and underside included, so they aren't the material's own. Where a molecule has no bound empty level, its LUMO is a state of its box. The dipole is the whole cell's, and is positive where its positive end is on top. Bader's charges are from VASP's smooth valence density, in basins that critic2 found, and in tests lay up to 0.23 e from those of our DFT code (about 6% of Si's, and 10% of H's). ", "in_order": [{"state": "the surface before the step", "is": "a minimum", "lengths_Å": {"N134–H137": 1.01}, "stiff_vibrations_per_cm": [1526, 3502, 3602], "bonded_neighbours_Å": {"N134": "H140 1.01, H137 1.01, Si86 1.73", "H137": "N134 1.01"}, "bader_charges_e": {"N134": -1.65, "H137": 0.41}, "gap_eV": {"r²SCAN+rVV10": 3.7, "HSE06-D3(BJ)": 4.14}, "band_edges_from_the_vacuum_eV": {"r²SCAN+rVV10": {"highest_filled": -4.24, "lowest_empty": -0.54}, "HSE06-D3(BJ)": {"highest_filled": -4.87, "lowest_empty": -0.73}}, "dipole_e_Å": 0.75}, {"state": "the arriving gas", "is": "a molecule of TaC₁₀H₂₅O₅", "lengths_Å": {"Ta160–O171": 1.93}, "stiff_vibrations_per_cm": [1374, 1491, 2963, 3000], "bonded_neighbours_Å": {"Ta160": "O187 1.90, O195 1.91, O163 1.92, O179 1.92, O171 1.93", "O171": "C170 1.40, Ta160 1.93"}, "bader_charges_e": {"Ta160": 2.88, "O171": -1.19}, "homo_lumo_gap_eV": {"r²SCAN+rVV10": 5.36, "HSE06-D3(BJ)": 6.48}}, {"state": "the path's start", "is": "a minimum", "energy_eV": -1.46, "lengths_Å": {"H137–O171": 2.34, "Ta160–N134": 2.33, "N134–H137": 1.02, "Ta160–O171": 1.97}, "stiff_vibrations_per_cm": [1382, 1480, 1576, 2927, 2968, 3346, 3468], "bonded_neighbours_Å": {"N134": "H137 1.02, H140 1.03, Si86 1.78, Ta160 2.33", "H137": "N134 1.02", "Ta160": "O187 1.92, O195 1.95, O179 1.95, O163 1.96, O171 1.97, N134 2.33", "O171": "C170 1.40, Ta160 1.97"}, "bader_charges_e": {"N134": -1.67, "H137": 0.45, "Ta160": 2.94, "O171": -1.2, "sum over the atoms from the gas": -0.12}, "gap_eV": {"r²SCAN+rVV10": 3.55, "HSE06-D3(BJ)": 4.39}, "dipole_e_Å": 0.39}, {"state": "the saddle", "is": "a saddle", "energy_eV": -0.6, "lengths_Å": {"H137–O171": 1.14, "Ta160–N134": 2.17, "N134–H137": 1.39, "Ta160–O171": 2.24}, "angles_deg": {"N134–H137–O171": 144, "Ta160–O171–H137": 75, "H137–N134–Ta160": 74, "O171–Ta160–N134": 66}, "imaginary_wavenumber_per_cm": 778, "stiff_vibrations_per_cm": [1377, 1411, 1490, 1806, 2981, 3037, 3346], "bonded_neighbours_Å": {"N134": "H140 1.03, Si86 1.74, Ta160 2.17", "H137": "O171 1.14, Ta160 2.23", "Ta160": "O195 1.89, O179 1.92, O163 1.93, O187 1.94, O171 2.24, N134 2.17, H137 2.23", "O171": "H137 1.14, C170 1.43, Ta160 2.24"}, "bader_charges_e": {"N134": -1.79, "H137": 0.58, "Ta160": 2.92, "O171": -1.23}, "gap_eV": {"r²SCAN+rVV10": 3.08, "HSE06-D3(BJ)": 4.0}, "dipole_e_Å": 0.83}, {"state": "the path's end", "is": "a minimum", "energy_eV": -0.78, "lengths_Å": {"H137–O171": 0.97, "Ta160–N134": 2.01, "N134–H137": 2.87, "Ta160–O171": 2.32}, "stiff_vibrations_per_cm": [1374, 1389, 1483, 3030, 3093, 3229, 3553], "bonded_neighbours_Å": {"N134": "H140 1.03, Si86 1.72, Ta160 2.01", "H137": "O171 0.97", "Ta160": "O195 1.91, O179 1.94, O163 1.94, O187 1.97, O171 2.32, N134 2.01", "O171": "H137 0.97, C170 1.44, Ta160 2.32"}, "bader_charges_e": {"N134": -1.81, "H137": 0.66, "Ta160": 2.92, "O171": -1.24}, "gap_eV": {"r²SCAN+rVV10": 3.48, "HSE06-D3(BJ)": 4.01}, "dipole_e_Å": 0.82}, {"state": "the surface after the step", "is": "a minimum", "lengths_Å": {"Ta160–N134": 1.95}, "stiff_vibrations_per_cm": [3096], "bonded_neighbours_Å": {"N134": "H140 1.04, Si86 1.74, Ta160 1.95", "Ta160": "O179 1.90, O163 1.94, O195 1.94, O187 1.95, N134 1.95"}, "bader_charges_e": {"N134": -1.76, "Ta160": 2.82}, "gap_eV": {"r²SCAN+rVV10": 3.56, "HSE06-D3(BJ)": 4.18}, "band_edges_from_the_vacuum_eV": {"r²SCAN+rVV10": {"highest_filled": -4.36, "lowest_empty": -0.8}, "HSE06-D3(BJ)": {"highest_filled": -4.95, "lowest_empty": -0.77}}, "dipole_e_Å": 0.65}, {"state": "the leaving gas", "is": "a molecule of C₂H₆O", "lengths_Å": {"H137–O171": 0.96}, "stiff_vibrations_per_cm": [1429, 1511, 2962, 2994, 3808], "bonded_neighbours_Å": {"H137": "O171 0.96", "O171": "H137 0.96, C170 1.43"}, "bader_charges_e": {"H137": 0.61, "O171": -1.18}, "homo_lumo_gap_eV": {"r²SCAN+rVV10": 6.29, "HSE06-D3(BJ)": 6.94}}]}, "structures": {"about": "Positions in Å of the reacting groups and the atoms that hold them, with the vacuum along +z. The slab is periodic in its plane, so two bonded atoms may be printed a cell apart. The minima and saddles are r²SCAN+rVV10's.", "the path's start": "Si86 1.52 9.84 12.99; N134 1.92 8.95 14.47; H137 2.93 8.81 14.49; H140 1.55 8.00 14.36; Ta160 1.55 9.44 16.72; C161 2.32 13.68 17.20; C162 2.62 12.23 17.54; O163 1.96 11.36 16.65; H164 2.82 14.35 17.91; H165 2.67 13.93 16.19; H166 1.24 13.88 17.25; H167 3.71 12.05 17.49; H168 2.30 12.00 18.56; C169 5.47 7.88 17.47; C170 4.23 7.87 16.59; O171 3.49 9.05 16.75; H172 5.19 7.88 18.53; H173 6.06 8.78 17.28; H174 6.09 7.00 17.28; H175 3.60 7.00 16.83; H176 4.54 7.77 15.54; C177 -1.04 6.70 17.44; C178 0.47 6.61 17.62; O179 1.15 7.54 16.82; H180 -1.39 7.69 17.76; H181 -1.32 6.57 16.40; H182 -1.54 5.94 18.04; H183 0.82 5.60 17.37; H184 0.72 6.78 18.68; C185 3.30 9.77 20.16; C186 2.19 8.88 19.62; O187 1.43 9.55 18.64; H188 3.97 10.06 19.35; H189 2.88 10.67 20.61; H190 3.88 9.24 20.92; H191 2.63 7.96 19.20; H192 1.51 8.58 20.43; C193 -2.17 10.44 17.68; C194 -1.21 10.90 16.60; O195 -0.29 9.87 16.28; H196 -2.86 11.25 17.93; H197 -2.77 9.59 17.33; H198 -1.63 10.14 18.58; H199 -0.66 11.78 16.95; H200 -1.75 11.18 15.69", "the saddle": "Si86 1.52 9.82 13.04; N134 1.92 8.98 14.51; H137 3.14 8.90 15.19; H140 1.66 7.99 14.37; Ta160 1.48 9.46 16.59; C161 2.31 13.66 17.11; C162 2.63 12.21 17.42; O163 1.95 11.33 16.56; H164 2.85 14.32 17.80; H165 2.61 13.92 16.09; H166 1.24 13.85 17.22; H167 3.72 12.03 17.33; H168 2.36 11.96 18.45; C169 5.37 8.53 17.78; C170 4.41 8.00 16.74; O171 3.65 9.08 16.20; H172 4.82 9.03 18.58; H173 6.05 9.26 17.34; H174 5.96 7.72 18.22; H175 3.73 7.25 17.17; H176 4.96 7.52 15.92; C177 -0.82 6.55 17.63; C178 0.69 6.49 17.57; O179 1.21 7.57 16.85; H180 -1.15 7.45 18.15; H181 -1.25 6.56 16.62; H182 -1.22 5.68 18.16; H183 1.02 5.56 17.08; H184 1.11 6.47 18.58; C185 2.62 9.62 20.75; C186 2.07 8.79 19.60; O187 1.86 9.61 18.48; H188 3.56 10.09 20.47; H189 1.91 10.40 21.02; H190 2.79 8.99 21.63; H191 2.77 7.98 19.35; H192 1.12 8.32 19.90; C193 -2.23 10.46 17.83; C194 -1.29 10.89 16.72; O195 -0.36 9.86 16.45; H196 -2.94 11.26 18.05; H197 -2.79 9.57 17.54; H198 -1.67 10.23 18.74; H199 -0.73 11.79 17.01; H200 -1.84 11.11 15.81", "the path's end": "Si86 1.54 9.81 13.02; N134 2.07 8.93 14.40; H137 4.75 8.71 15.39; H140 1.97 7.93 14.16; Ta160 1.98 9.08 16.40; C161 2.37 13.23 17.34; C162 2.96 11.84 17.46; O163 2.42 10.97 16.50; H164 2.81 13.89 18.10; H165 2.57 13.66 16.36; H166 1.29 13.20 17.50; H167 4.06 11.89 17.34; H168 2.78 11.42 18.46; C169 5.76 8.94 18.15; C170 5.05 7.99 17.21; O171 4.27 8.72 16.24; H172 5.03 9.58 18.65; H173 6.46 9.58 17.60; H174 6.33 8.38 18.90; H175 4.36 7.34 17.75; H176 5.75 7.35 16.66; C177 0.33 6.02 17.97; C178 1.74 6.10 17.41; O179 1.87 7.14 16.49; H180 0.07 6.96 18.47; H181 -0.39 5.86 17.16; H182 0.25 5.20 18.69; H183 2.01 5.15 16.93; H184 2.46 6.24 18.24; C185 2.54 9.68 20.64; C186 2.51 8.56 19.63; O187 2.38 9.04 18.33; H188 3.41 10.34 20.47; H189 1.64 10.29 20.57; H190 2.61 9.28 21.66; H191 3.44 7.96 19.72; H192 1.68 7.88 19.86; C193 -1.30 9.76 18.44; C194 -0.68 10.36 17.20; O195 0.10 9.40 16.52; H196 -1.93 10.50 18.95; H197 -1.93 8.90 18.18; H198 -0.53 9.42 19.13; H199 -0.05 11.22 17.46; H200 -1.45 10.71 16.50"}, "run_times": ["search for the step's paths with the learned potential PET-MAD and D3(BJ) (200 atoms): 11,365 s on 16 vCPUs (AMD EPYC).", "first guesses at the step's saddles with the learned potential PET-MAD and D3(BJ) (200 atoms): 1,315 s on 16 vCPUs (AMD EPYC).", "searches for saddles and their ends with a learned potential, and not DFT, 3 runs (200 atoms): 47 to 590 s each on one shared H100.", "relaxations with a learned potential, and not DFT, 2 runs (191 to 200 atoms): 49 to 81 s each on one shared H100.", "checks of the proposed structures with the learned potential PET-MAD and D3(BJ), 2 runs (200 atoms): 125 to 613 s each on 8 vCPUs (AMD EPYC, Intel Xeon).", "search for the lowest product with the learned potential PET-MAD and D3(BJ) (200 atoms): 1,166 s on 16 vCPUs (AMD EPYC).", "single points of a molecule or a capped cluster in HSE06-D3(BJ), ωB97M-V, r²SCAN+rVV10, in a triple-zeta basis, in PySCF, 2 runs (7 to 9 atoms): 25 to 29 s each on 8 vCPUs (AMD EPYC, Intel Xeon).", "single points of a molecule or a capped cluster in HSE06-D3(BJ), ωB97M-V, r²SCAN+rVV10, in a triple-zeta basis, in PySCF, 2 runs (39 to 41 atoms): 535 to 854 s each on 16 vCPUs (AMD EPYC, Intel Xeon).", "single points of a molecule or a capped cluster in HSE06-D3(BJ), ωB97M-V, r²SCAN+rVV10, in a triple-zeta basis, in PySCF, 3 runs (48 atoms): 530 to 711 s each on 32 vCPUs (Intel Xeon)."]}